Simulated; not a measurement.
{"formula": "Ti4GaP", "space_group": "P4/mcc", "property": "orbital make-up of the electronic states", "method": {"name": "r²SCAN, with Löwdin's projections of the states", "program": "our DFT code", "known_error": "In our tests on 61 crystals, our DFT code and VASP agreed within 0.05 eV on a centre and 1 point on a share nine times in ten, but another choice of orbitals often changes a share by 10 to 60% of itself, and typically moves a centre by 0.1 eV, or by 0.3 for an early metal's d and 0.7 for a metal's p."}, "notes": ["Our DFT code projects the states on free atoms' orbitals, made orthogonal by Löwdin's method, and our own script averages over energy, so counts and shares are approximate.", "A shell's centre is the mean energy of the middle 80% of its filled states, over all its element's atoms, and its marks are the means around their 10% and 90% points. Its count includes its share of the bonds, so a formally empty shell has one too.", "Energies are from the Fermi level, and states are counted down to −17 eV. A shell may have gaps between its marks, so its centre is a mean and needn't be a level. Weight in a distant band can pull a mark far out, and the centre too.", "Densities of states are of both spins, and are converged to about 5%, except beside narrow peaks and in dips. Those at the Fermi level are averaged over about 0.1 eV, so beside a steep edge they take in its tail.", "The rest of the states lies in shells that aren't named, such as most elements' outer s, or in no orbital, as between the atoms. Most metals' empty p shells aren't projected on, so their neighbours' counts and shares take in part of that weight."], "structure": {"cell": {"a": 6.091, "c": 4.989}, "sites": [["Ti", "8m", 0.1616, 0.3547, 0], ["Ga", "2a", 0, 0, 0.25], ["P", "2c", 0.5, 0.5, 0.25]], "relaxed_in": "r²SCAN", "starting_structure": "a calculated one from the Alexandria database"}, "values": {"filled_shells": {"Ti 3d": {"electrons_per_atom": 3.0, "centre_eV": -1.25, "lower_mark_eV": -4.2, "upper_mark_eV": -0.3}, "Ga 4s": {"electrons_per_atom": 1.1, "centre_eV": -6.83, "lower_mark_eV": -8.9, "upper_mark_eV": -2.6}, "Ga 4p": {"electrons_per_atom": 2.6, "centre_eV": -2.64, "lower_mark_eV": -6.5, "upper_mark_eV": -0.6}, "P 3p": {"electrons_per_atom": 3.7, "centre_eV": -4.67, "lower_mark_eV": -7.8, "upper_mark_eV": -2.3}}, "states_at_the_fermi_level_per_eV_per_atom": 0.47, "mean_states_per_eV_per_atom_in_ranges_from_the_fermi_level": {"−1.5 to 0 eV": 1.16, "−0.3 to 0 eV": 0.68, "0 to 0.3 eV": 0.47, "0 to 1.5 eV": 0.75}, "shares_at_the_fermi_level_percent": {"Ti 3d": 83, "Ga 4p": 6, "P 3p": 2, "the rest": 8}, "states_at_the_fermi_level_per_eV_per_atom_of_its_element": {"Ti 3d": 0.59, "Ga 4s": 0.013, "Ga 4p": 0.18, "P 3p": 0.06}}, "ground_state": {"method": "r²SCAN", "program": "our DFT code", "energy_above_hull_meV_per_atom": 86, "magnetic_order": "none"}, "notes_on_the_results": {"notes": ["Within 1.5 eV of the Fermi level the density of states, per eV and atom and averaged over about 0.1 eV, is highest (1.64) at −0.60 eV. It stays above half of that from −1.33 to −0.23 eV. Within 1.5 eV of the Fermi level it is lowest (0.43) at +0.10 eV."]}, "run_times": {"this_property": ["Our DFT code, r²SCAN single point with density of states (12 atoms, 252 k-points, 1,573-point k-mesh for the density of states): 15 s on 16 vCPUs (Intel Xeon)."]}}